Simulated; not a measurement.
{"formula": "Cu6Sn5", "space_group": "C2/c", "property": "relaxed structure and ground state", "method": {"name": "RPBE", "program": "dft", "in_general": "The crystal is relaxed with density functional theory in a plane-wave PAW code, using RPBE, a GGA functional, with spin. DFT starts from a learned potential's guess (PET-MAD or PET-OMat) where that lies near the starting structure, and from the starting structure too where the guess goes far. A few collinear magnetic orders are tried wherever a moment survives, and the relaxation keeps the starting symmetry unless such an order lowers it. All this is at 0 K, for perfectly ordered crystals, without zero-point energy, spin–orbit coupling, a Hubbard U or long-range dispersion forces."}, "structure": {"cell": {"a": 11.247, "b": 7.474, "c": 10.062, "beta": 98.73}, "sites": [["Cu", "4a", 0, 0, 0], ["Cu", "4e", 0, 0.1607, 0.25], ["Cu", "8f", 0.1017, 0.4722, 0.2042], ["Cu", "8f", 0.1933, 0.005, 0.8904], ["Sn", "4e", 0, 0.7994, 0.25], ["Sn", "8f", 0.1083, 0.3366, 0.4718], ["Sn", "8f", 0.2134, 0.1552, 0.1425]], "relaxed_in": "RPBE", "starting_structure": "a measured one from the Crystallography Open Database", "before_relaxation": {"space_group": "C2/c", "cell": {"a": 11.036, "b": 7.288, "c": 9.841, "beta": 98.81}, "sites": [["Cu", "4a", 0, 0, 0], ["Cu", "4e", 0, 0.1667, 0.25], ["Cu", "8f", 0.1, 0.4862, 0.2], ["Cu", "8f", 0.1959, 0.0069, 0.8917], ["Sn", "4e", 0, 0.8057, 0.25], ["Sn", "8f", 0.1083, 0.3472, 0.4666], ["Sn", "8f", 0.2116, 0.1667, 0.1442]]}}, "values": {"volume_Å3_per_atom": 19.0, "density_g_per_cm3": 7.74, "formation_energy_eV_per_atom": 0.005, "band_gap_eV": 0.0, "magnetic_order": "none"}, "measured": ["Measured at an unlisted temperature: a = 11.036 Å, b = 7.288 Å, c = 9.841 Å and β = 98.81° (Larsson et al., Acta Crystallographica B, 1994; COD 2101211). The relaxed volume is 6.9% larger. In the measured cell, the relaxed fractional coordinates put every atom within 0.12 Å of its measured place."], "notes_on_the_results": {"notes": ["Relaxed Cu₆Sn₅: space group C2/c, 22 atoms in the primitive cell, 19.00 Å³ per atom, 7.74 g/cm³", "Neighbours: Cu1 has 4 Cu (2 at 2.58 and 2 at 2.79 Å) and 6 Sn (2 at 2.83, 2 at 2.85 and 2 at 2.93 Å). Cu2 has 6 Cu (2 at 2.66, 2 at 2.71 and 2 at 2.79 Å) and 5 Sn (1 at 2.70, 2 at 2.71 and 2 at 2.78 Å). Cu3 and Cu4 have 3 Cu at 2.58 to 2.71 Å and 6 Sn at 2.75 to 2.91 Å. Sn1 has 7 Cu at 2.70 to 2.93 Å and 4 Sn (2 at 3.37 and 2 at 3.41 Å). Sn2 has 7 Cu at 2.71 to 2.91 Å and 3 Sn (1 at 3.37, 1 at 3.41 and 1 at 3.42 Å). Sn3 has 7 Cu at 2.75 to 2.85 Å and 3 Sn (2 at 3.41 and 1 at 3.42 Å).", "Formation energy: 0.005 eV per atom, from fcc Cu (space group Fm-3m) and grey Sn (space group Fd-3m).", "Magnetism: no moments. No lower state came from starting with parallel spins.", "Band gap (RPBE): none, so it is a metal. The density of states at the Fermi level, averaged over about 0.1 eV, is 0.36 per eV per atom."]}, "run_times": {"this_calculation": ["The learned potential PET-MAD, first guess at the structure, which DFT may not use (22 atoms): 21 s on 4 vCPUs (Intel Xeon).", "RPBE single point, 2 runs (22 atoms): 61 s (30 k-points, spin-polarised) and 69 s (96 k-points, light settings) on 4 vCPUs (Intel Xeon).", "RPBE single point, 3 runs (22 atoms): from 12 s (96 k-points, spin-polarised, light settings) to 54 s (240 k-points) on 16 vCPUs, summing to 83 s.", "RPBE relaxation, 2 runs (22 atoms): 25 s (100 k-points, 5 steps) and 29 s (240 k-points, 4 steps) on 16 vCPUs (AMD EPYC).", "RPBE single point with band energies (22 atoms, 120 k-points, bands at 179 k-points): 32 s on 16 vCPUs (AMD EPYC).", "Together these used 55 vCPU-minutes."]}}